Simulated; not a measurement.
{"formula": "LaCo2Cu", "space_group": "Pmmn", "property": "orbital make-up of the electronic states", "method": {"name": "r²SCAN, with Löwdin's projections of the states", "program": "our DFT code", "known_error": "In our tests on 61 crystals, our DFT code and VASP agreed within 0.05 eV on a centre and 1 point on a share nine times in ten, but another choice of orbitals often changes a share by 10 to 60% of itself, and typically moves a centre by 0.1 eV, or by 0.3 for an early metal's d and 0.7 for a metal's p."}, "notes": ["Our DFT code projects the states on free atoms' orbitals, made orthogonal by Löwdin's method, and our own script averages over energy, so counts and shares are approximate.", "A shell's centre is the mean energy of the middle 80% of its filled states, over all its element's atoms, and its marks are the means around their 10% and 90% points. Its count includes its share of the bonds, so a formally empty shell has one too.", "Energies are from the Fermi level, and states are counted down to −12 eV, or −17 for La 5d. A shell may have gaps between its marks, so its centre is a mean and needn't be a level. Weight in a distant band can pull a mark far out, and the centre too.", "Densities of states are of both spins, and are converged to about 5%, except beside narrow peaks and in dips. Those at the Fermi level are averaged over about 0.1 eV, so beside a steep edge they take in its tail.", "The rest of the states lies in shells that aren't named, such as most elements' outer s, or in no orbital, as between the atoms. Most metals' empty p shells aren't projected on, so their neighbours' counts and shares take in part of that weight.", "The d shell of La is wide enough to take in part of the neighbours' states, so its weight in the filled states and at the Fermi level can be too high.", "The f shell of La is empty in the free atom, so its count is mixed in from other states, and its weight in the filled states and at the Fermi level depends much on the projection.", "The remaining notes are on the crystal's structure and ground state.", "r²SCAN puts the magnetic metals Cr, Fe and Co too low in energy beside many of their compounds, so one that has been made can seem unstable, most of all where that element is among its competing phases.", "r²SCAN can give a metal moments that are too large, or that the real one lacks, and can choose the wrong order."], "values": {"filled_shells": {"La 5d": {"electrons_per_atom": 2.4, "centre_eV": -2.18, "lower_mark_eV": -4.8, "upper_mark_eV": -0.3}, "La 4f": {"electrons_per_atom": 0.2, "centre_eV": -1.77, "lower_mark_eV": -3.8, "upper_mark_eV": -0.3}, "Co 3d": {"electrons_per_atom": 7.8, "centre_eV": -2.36, "lower_mark_eV": -4.2, "upper_mark_eV": -0.9}, "Cu 3d": {"electrons_per_atom": 9.7, "centre_eV": -3.24, "lower_mark_eV": -4.2, "upper_mark_eV": -1.9}}, "states_at_the_fermi_level_per_eV_per_atom": 0.48, "mean_states_per_eV_per_atom_in_ranges_from_the_fermi_level": {"−1.5 to 0 eV": 1.05, "−0.3 to 0 eV": 0.77, "0 to 0.3 eV": 0.44, "0 to 1.5 eV": 0.98}, "shares_at_the_fermi_level_percent": {"Co 3d": 43, "La 5d": 26, "Cu 3d": 6, "La 4f": 3, "the rest": 23}, "states_at_the_fermi_level_per_eV_per_atom_of_its_element": {"La 5d": 0.5, "La 4f": 0.054, "Co 3d": 0.42, "Cu 3d": 0.11}}, "structure": {"origin_choice": 2, "cell": {"a": 4.123, "b": 6.532, "c": 5.401}, "sites": [["La", "2a", 0.25, 0.25, 0.1108], ["Co", "4e", 0.25, 0.0689, 0.5726], ["Cu", "2b", 0.25, 0.75, 0.3421]], "relaxed_in": "r²SCAN", "starting_structure": "a calculated one from the Alexandria database"}, "ground_state": {"method": "r²SCAN", "program": "our DFT code", "energy_above_hull_meV_per_atom": 121, "magnetic_order": "antiferromagnetic"}, "notes_on_the_results": {"notes": ["Within 1.5 eV of the Fermi level the density of states, per eV and atom and averaged over about 0.1 eV, is highest (1.80) at −1.40 eV. Within 1.5 eV of the Fermi level it is lowest (0.43) at +0.05 eV."]}, "run_times": {"this_property": ["Our DFT code, r²SCAN single point with density of states (16 atoms, 216 k-points, 960-point k-mesh for the density of states, spin-polarised): 2.7 min on 16 vCPUs (Intel Xeon)."]}}